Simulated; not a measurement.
{"formula": "KV4O8", "space_group": "C2/m", "property": "electric field gradients and quadrupole couplings", "method": {"name": "r²SCAN+U (U = 1 eV on V)", "program": "dft", "known_error": "In our tests on 74 crystals, none a known magnet or with a U, 83 quadrupole couplings lay typically 10% from the measured ones, but small ones can be far off, and in four salts with nearly degenerate d orbitals Fe's Mössbauer splittings were mostly 1.6 to 3 times too large."}, "notes": ["The gradients are for atoms at rest. Vzz is the tensor's principal value of largest size. A coupling is the size of eQVzz/h, for the isotope's tabulated quadrupole moment Q (Stone, IAEA, INDC(NDS)-0833, 2021). A site's number counts its element's sites in the structure's order.", "The gradients are those of the magnetic state, whose order, uneven filling of the orbitals or slight distortion can give a site a gradient or an asymmetry that the structure's symmetry forbids. Where it makes a site's atoms differ, the largest is given. An NQR line leaves out the hyperfine field of that order, which would split it.", "The remaining notes are on the crystal's structure and ground state.", "In our tests on oxides, the gap in r²SCAN with a U missed measured ones by 0.5 eV on average, and was about as often too wide as too narrow.", "r²SCAN+U can choose the wrong magnetic order, or give one to a crystal that really has none.", "With a U, an order of the d orbitals can distort a crystal far more than it really does."], "caution": "Some of these results are doubtful; see the notes after them.", "values": {"sites": {"K1": {"Vzz_1e21_V_per_m2": 3.08, "asymmetry": 0.21, "isotope": "39K", "quadrupole_coupling_size_MHz": 4.5, "highest_NQR_line_MHz": 2.26}, "K2": {"Vzz_1e21_V_per_m2": 2.8, "asymmetry": 0.18, "isotope": "39K", "quadrupole_coupling_size_MHz": 4.08, "highest_NQR_line_MHz": 2.05}, "V1": {"Vzz_1e21_V_per_m2": -6.51, "asymmetry": 0.8, "Vzz_axis": "along b", "isotope": "51V", "quadrupole_coupling_size_MHz": 8.19, "highest_NQR_line_MHz": 1.63}, "V2": {"Vzz_1e21_V_per_m2": 2.27, "asymmetry": 0.57, "Vzz_axis": "towards a neighbouring O", "isotope": "51V", "quadrupole_coupling_size_MHz": 2.85, "highest_NQR_line_MHz": 0.59}, "V3": {"Vzz_1e21_V_per_m2": 2.02, "asymmetry": 0.4, "Vzz_axis": "towards a neighbouring O", "isotope": "51V", "quadrupole_coupling_size_MHz": 2.54, "highest_NQR_line_MHz": 0.536}, "V4": {"Vzz_1e21_V_per_m2": 2.54, "asymmetry": 0.44, "Vzz_axis": "towards a neighbouring O", "isotope": "51V", "quadrupole_coupling_size_MHz": 3.19, "highest_NQR_line_MHz": 0.671}, "O1": {"Vzz_1e21_V_per_m2": 0.94, "asymmetry": 0.7, "isotope": "17O", "quadrupole_coupling_size_MHz": 0.582, "highest_NQR_line_MHz": 0.162}, "O2": {"Vzz_1e21_V_per_m2": -2.58, "asymmetry": 0.23, "isotope": "17O", "quadrupole_coupling_size_MHz": 1.6, "highest_NQR_line_MHz": 0.474}, "O3": {"Vzz_1e21_V_per_m2": -1.59, "asymmetry": 0.35, "isotope": "17O", "quadrupole_coupling_size_MHz": 0.983, "highest_NQR_line_MHz": 0.288}, "O4": {"Vzz_1e21_V_per_m2": 1.57, "asymmetry": 0.2, "isotope": "17O", "quadrupole_coupling_size_MHz": 0.973, "highest_NQR_line_MHz": 0.29}, "O5": {"Vzz_1e21_V_per_m2": -2.11, "asymmetry": 0.07, "isotope": "17O", "quadrupole_coupling_size_MHz": 1.3, "highest_NQR_line_MHz": 0.391}, "O6": {"Vzz_1e21_V_per_m2": 1.1, "asymmetry": 0.73, "isotope": "17O", "quadrupole_coupling_size_MHz": 0.679, "highest_NQR_line_MHz": 0.188}, "O7": {"Vzz_1e21_V_per_m2": -1.2, "asymmetry": 0.57, "isotope": "17O", "quadrupole_coupling_size_MHz": 0.744, "highest_NQR_line_MHz": 0.211}, "O8": {"Vzz_1e21_V_per_m2": -1.13, "asymmetry": 0.61, "isotope": "17O", "quadrupole_coupling_size_MHz": 0.7, "highest_NQR_line_MHz": 0.197}}}, "structure": {"cell": {"a": 13.9, "b": 3.031, "c": 13.841, "beta": 91.01}, "sites": [["K", "2a", 0, 0, 0], ["K", "2d", 0, 0.5, 0.5], ["V", "4i", 0.0867, 0, 0.2485], ["V", "4i", 0.2545, 0, 0.908], ["V", "4i", 0.2559, 0, 0.5919], ["V", "4i", 0.4055, 0, 0.2539], ["O", "4i", 0.0297, 0, 0.6777], ["O", "4i", 0.1571, 0, 0.814], ["O", "4i", 0.1773, 0, 0.1423], ["O", "4i", 0.1784, 0, 0.4774], ["O", "4i", 0.3134, 0, 0.3526], ["O", "4i", 0.3194, 0, 0.0251], ["O", "4i", 0.3509, 0, 0.6851], ["O", "4i", 0.4875, 0, 0.8211]], "relaxed_in": "r²SCAN+U (U = 1 eV on V)", "starting_structure": "a calculated one from the Materials Project"}, "ground_state": {"method": "r²SCAN+U", "program": "dft", "energy_above_hull_meV_per_atom": 2, "magnetic_order": "ferromagnetic"}, "notes_on_the_results": {"notes": ["By Löwdin's projections, V1's d orbitals hold 3.26 electrons, and dxy + dx²−y² − (dxz + dyz)/2 − dz² is −0.45, with z along the axis of Vzz; V2's d orbitals hold 3.15 electrons, and dxy + dx²−y² − (dxz + dyz)/2 − dz² is +0.52, with z along the axis of Vzz; V4's d orbitals hold 3.14 electrons, and dxy + dx²−y² − (dxz + dyz)/2 − dz² is +0.53, with z along the axis of Vzz. These counts move charge from anions to cations, so they compare only between sites with like neighbours, and to about 0.03 electron. A positive imbalance makes Vzz more positive, but uneven p orbitals, which aren't counted, often outweigh it.", "Where the asymmetry is near 1, Vzz's sign and axis say little.", "The remaining notes are on the crystal's structure and ground state.", "The crystal's relaxation began in space group I4/m with 13 atoms in the primitive cell, and didn't keep that symmetry.", "The electrons with a U may settle in several states, and this is the lowest that a search found in this cell."]}, "run_times": {"this_property": ["r²SCAN+U single point with electric field gradients (52 atoms, 80 k-points, spin-polarised): 1.8 min on 16 vCPUs (AMD EPYC).", "r²SCAN+U single point (52 atoms, 80 k-points, spin-polarised): 3.1 min on 16 vCPUs (AMD EPYC).", "Together these used 78 vCPU-minutes."]}}